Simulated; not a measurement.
{"material": "amorphous Si₈₇Ba₁₃ oxynitride with 55% N", "nominal_atomic_percent": {"Ba": 5.27, "N": 32.7, "O": 26.76, "Si": 35.27}, "how_its_cells_were_made": "The learned potential PET-MAD-S 1.6 cooled 6 melts of about 100 atoms (starting temperature 3700 to 4000 K) at 82 to 87 K/ps, with its pressure corrected to DFT's, to 45% of their starting temperature, and then to 300 K in a few ps. VASP, in r²SCAN+rVV10 without spin, then relaxed each glass's atoms and volume at 0 K. Springs kept the hot anions from pairing. So fast a quench leaves more disorder than a real glass has, and the composition may really crystallise or unmix.", "cell": "Number 4 of 6. One cell's values scatter about the glass's.", "atoms_in_the_cell": {"Ba": 5, "N": 32, "O": 25, "Si": 34}, "structure": {"method": "A learned potential's quench, last relaxed in r²SCAN+rVV10 by our DFT code.", "cubic_cell_side_angstrom": 10.79, "positions_angstrom": {"Ba": [[6.7, 2.39, 6.6], [0.36, 9.86, 10.4], [8.77, 6.14, 5.88], [2.46, 5.58, 4.77], [5.81, 3.04, 2.4]], "N": [[2.03, 9.53, 5.55], [0.32, 0.02, 7.36], [2.9, 5.78, 9.9], [4.14, 7.88, 0.21], [9.35, 1.61, 6.31], [3.39, 7.8, 3.09], [10.13, 9.79, 4.77], [8.51, 7.79, 3.5], [1.78, 8.14, 9.07], [6.6, 7.77, 6.82], [5.47, 9.55, 4.74], [9.42, 3.37, 2.32], [1.56, 7.73, 1.05], [0.6, 2.04, 0.93], [0.73, 7.64, 3.84], [1.69, 10.12, 2.79], [9.99, 1.88, 9.3], [10.56, 4.08, 4.88], [5.75, 7.64, 2.62], [10.14, 5.74, 2.42], [7.21, 2.99, 9.51], [4.69, 1.92, 8.62], [7.61, 10.33, 5.61], [6.43, 8.85, 9.6], [3.04, 0.97, 7.09], [8.9, 4.99, 10.7], [6.91, 6.14, 9.18], [7.37, 5.33, 2.42], [9.92, 0.55, 2.85], [1.04, 1.31, 4.95], [3.1, 1.84, 2.58], [3.83, 10.16, 9.4]], "O": [[4.98, 4.05, 10.31], [4.44, 10.17, 2.49], [1.92, 6.07, 7.32], [3.15, 3.92, 7.75], [7.53, 10.26, 2.9], [8.77, 8.44, 9.65], [5.63, 1.6, 0.45], [5.58, 10.41, 7.27], [4.12, 5.53, 1.58], [0.18, 7.74, 6.58], [0.56, 4.18, 9.83], [1.93, 2.04, 9.32], [6.61, 5.01, 6.79], [0.61, 2.79, 7.11], [4.47, 6.22, 7.69], [2.73, 3.55, 0.63], [1.38, 3.91, 2.8], [7.66, 7.44, 0.89], [6.22, 1.46, 4.23], [8.8, 9.75, 7.6], [10.53, 6.46, 8.75], [7.72, 0.4, 9.32], [10.03, 8.85, 2.0], [8.63, 1.48, 0.69], [9.0, 4.53, 8.31]], "Si": [[0.95, 7.25, 7.98], [7.85, 9.62, 8.9], [3.15, 5.48, 8.24], [0.46, 0.16, 3.83], [10.08, 7.38, 2.85], [3.1, 0.24, 2.61], [8.8, 4.88, 1.65], [3.68, 4.75, 0.18], [6.11, 6.35, 7.56], [10.46, 1.54, 7.69], [10.09, 5.09, 9.44], [0.61, 2.58, 10.09], [7.43, 7.52, 10.11], [9.04, 9.65, 3.15], [4.36, 7.15, 1.75], [3.06, 2.33, 8.15], [4.78, 8.81, 3.43], [9.81, 1.82, 1.75], [9.23, 10.6, 6.21], [8.37, 1.75, 9.91], [6.31, 9.29, 6.23], [7.31, 7.02, 2.45], [10.59, 4.26, 3.22], [1.69, 0.19, 6.32], [4.32, 0.26, 8.1], [1.96, 2.75, 1.8], [10.77, 2.56, 5.57], [1.82, 8.33, 2.58], [0.66, 8.66, 5.28], [7.74, 4.64, 9.42], [2.45, 7.43, 10.43], [4.83, 9.07, 10.03], [5.55, 2.51, 9.97], [6.69, 10.73, 4.24]]}}, "density": {"method": "The volume that VASP's r²SCAN+rVV10 gave after the learned potential's quench.", "known_error": "It was 4% from the measured density (root mean square) in 45 oxide glasses and dense films.", "g_per_cm3": 3.29}, "thermal_conductivity": {"method": "Calculated by the harmonic theory of Allen and Feldman, in r²SCAN+rVV10 without spin, by our plane-wave PAW DFT code. That relaxed the cell's atoms again at its volume, to 0.003 eV/Å, and found its force constants by perturbation theory, at 500 eV and Γ. They were interpolated to 4×4×4 wavevectors, with the long-ranged forces of the Born charges. A mode's diffusivity sums its couplings to the others by the heat flux, and we gave that sum's delta function a Gaussian's standard deviation of 1.7 meV, which is four spacings of the lower half of the modes. The modes have Bose–Einstein statistics, and the structure is frozen at every temperature. Anharmonicity, the long free paths of sound waves, any electrons' heat and a film's interfaces are left out.", "known_error": "It usually reads low, and it failed its check on films. For about 55 bulk oxide glasses at room temperature, it gave a median 0.8 of the measured value, and 0.65 to 1.1 for eight in ten. About a quarter of those were measured as diffusivities, which we multiplied by our own heat capacities. For 19 oxide and nitride films the median was 0.8 too, but that range was 0.5 to 1.6, and it predicted the changes between one laboratory's films no better than assuming none. In–Zn and In–Ga–Zn oxides read 0.45 to 0.75, and no oxide of Hf or Zr could be checked. Other temperatures are nearly unchecked, and the cold values can be much lower still, as Si₃N₄'s was at 100 K.", "at_300_k_w_per_m_k": 0.92, "along_x_y_and_z_at_300_k_w_per_m_k": [0.905, 1.0, 0.85], "by_temperature_w_per_m_k": {"100 K": 0.378, "150 K": 0.575, "200 K": 0.724, "250 K": 0.835, "300 K": 0.92, "400 K": 1.04, "500 K": 1.11, "600 K": 1.15}}, "dielectric_response": {"method": "Perturbation theory in r²SCAN+rVV10 by our DFT code, on a shifted 2×2×2 mesh, with the ions' part from the harmonic modes at Γ. One soft mode can dominate that part in a cell.", "known_error": "These weren't themselves checked against measurements. In 356 oxide cells both constants were a median 2% above those of a method in VASP, whose static constant erred by about 25% against measured oxides. That one was 1.6 to 1.8 times too high for five of nine films with much La or Zr, and only 0.4 to 0.6 of the four highest measured constants, those of Nb₂O₅, SrTa₂O₆, LaLuO₃ and a bismuth borate.", "electronic_dielectric_constant": 3.35, "static_dielectric_constant": 9.1, "mean_born_charges_e": {"Ba": 2.72, "N": -2.26, "O": -1.94, "Si": 3.15}}, "run_times": ["r²SCAN+rVV10 relaxation, perturbation theory with a field and Allen–Feldman sums in our DFT code (96 atoms): 322 s on 16 vCPUs (AMD EPYC)."]}